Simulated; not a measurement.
{"formula": "MgIn2Se4", "space_group": "R-3m", "property": "relaxed structure and formation energy", "method": {"name": "r²SCAN+rVV10", "program": "dft", "known_error": "On layered crystals in our tests, it missed measured formation enthalpies by 0.08 eV per atom and volumes by 1.9% on average. Its competing phases and elements may have used any of our builds. Put on one zero, their energies agreed within 0.13 meV per atom in nine of ten, but about one magnetic run in fifty ended in another state."}, "notes": ["A learned potential took the relaxation's first steps, and DFT finished it. No distortion of lower symmetry was looked for, except any that an order of spins or orbitals brings, so the crystal may be unstable against one.", "The hull is built from a list of measured and predicted phases of these elements, in the same method. Most of those were relaxed by a learned potential and then loosely by DFT, which in a few left the potential's cell as it was.", "A label such as Se1 counts that element's sites, in the structure's order.", "The formation energy is relative to hcp Mg, fcc In and trigonal Se.", "The relaxed crystal is itself among the listed phases, one from the Materials Project."], "caution": "Some of these results are doubtful; see the notes after them.", "values": {"formation_energy_eV_per_atom": -0.914, "energy_above_hull_meV_per_atom": 0, "cohesive_energy_eV_per_atom": 3.47, "band_gap_eV": 0.85, "gap_is_direct": true, "least_direct_gap_eV": 0.85, "density_g_per_cm3": 4.98, "volume_Å3_per_atom": 27.14, "magnetic_order": "none", "dimensions_of_bonding": 2, "is_polar": false, "nearest_neighbours_Å": {"In–Se": 2.5, "Mg–Se": 2.71}, "neighbours": {"Mg": "6 Se at 2.71 Å [MgSe₆ octahedron, angles 83 to 97°]", "In": "4 Se (1 at 2.50 and 3 at 2.64 Å) [InSe₄ tetrahedron, angles 101 to 117°]", "Se1": "3 In at 2.64 Å", "Se2": "1 In at 2.50 Å and 3 Mg at 2.71 Å"}, "lowest_mixture_of_other_formulas": [{"formula": "Mg2In2Se5", "space_group": "P-3m1", "share_of_atoms": 0.643, "formation_energy_eV_per_atom": -1.03, "structure_is_by_analogy": true}, {"formula": "In2Se3", "space_group": "I4_1/amd", "share_of_atoms": 0.357, "formation_energy_eV_per_atom": -0.674, "structure_is_by_analogy": true}], "energy_above_that_mixture_meV_per_atom": -11}, "structure": {"cell": {"a": 4.067, "c": 39.796}, "sites": [["Mg", "3a", 0, 0, 0], ["In", "6c", 0, 0, 0.2366], ["Se", "6c", 0, 0, 0.1273], ["Se", "6c", 0, 0, 0.2994]], "relaxed_in": "r²SCAN+rVV10", "before_relaxation": {"source": "a calculated one from the Materials Project", "space_group": "R-3m", "cell": {"a": 4.092, "c": 40.482}, "sites": [["Mg", "3a", 0, 0, 0], ["In", "6c", 0, 0, 0.238], ["Se", "6c", 0, 0, 0.1252], ["Se", "6c", 0, 0, 0.2999]]}}, "notes_on_the_results": {"notes": ["Through its 6 Se, Mg shares edges with 6 Mg, and corners with 6 In. Through its 4 Se, In shares corners with 3 Mg and 6 In (In–Se–In 101°).", "The strongest bonds, judged by their lengths, form layers, and the shortest contact between those is Se–Se at 3.92 Å.", "Another structure of this formula, one from the Materials Project in space group P-1, lies 4 meV per atom below the crystal, which counts as a tie, and has nearly the same volume.", "No moments survive from a start with parallel spins.", "The band gap is direct, at Γ. The valence bands are as high at a point near k = (0, 0.09, 0.44), to within 0.01 eV. Here k is in the reciprocal axes of the conventional cell.", "At its size, the gap in r²SCAN+rVV10 is typically 20 to 40% too narrow, by our tests, and can be under half the real one."]}, "run_times": {"relaxation_and_ground_state": ["r²SCAN+rVV10 single point (7 atoms, 64 k-points, spin-polarised): 7 s on 4 vCPUs (Intel Xeon 6975P-C).", "r²SCAN+rVV10 relaxation, 2 runs (7 atoms): 11 s (98 k-points, 7 steps) and 16 s (256 k-points, 4 steps) on 4 vCPUs.", "r²SCAN+rVV10 single point with band energies, 2 runs (7 atoms, 128 k-points): 8 s (bands at 14 k-points) and 19 s (bands at 88 k-points) on 4 vCPUs (Intel Xeon).", "Together these used 4.1 vCPU-minutes."]}}